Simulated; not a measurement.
{"material": "amorphous Ge₀.₈Al₀.₂O₁.₉ on 4H-SiC", "family": "amorphous insulators on GaN and silicon carbide", "design": {"channel": "4H-SiC", "host": "Ge", "guest": "Al", "share": 0.2, "nitrogen": 0}, "what": "band alignment of amorphous Ge₀.₈Al₀.₂O₁.₉ on 4H-SiC(0001)", "method": "The line-up is the mean of 10 stacks in r²SCAN, and the insulator's edges are the median of 6 vibrating cells in dielectric-dependent PBE0. All were quenched with the learned potential PET-MAD. The channel's edges are HSE06's, with spin–orbit coupling. The code is our DFT code, but for the channel's lattice and spin–orbit shift and the permittivity, which are VASP's. The interfaces are abrupt, with no interlayer. A stack has a gap if r²SCAN gives it over 0.3 eV at its one k-point. The others are averaged in, and the barriers are unsound if they are the majority. The optical permittivity is from r²SCAN in VASP.", "check_against_measurements": {"summary": "Barriers for holes were compared with 18 photoemission values from three groups, mostly of simple oxides on GaN. A change of insulator within one group's values was 0.63 eV off, against 1.03 eV for predicting no change, but among the metal oxides alone it was hardly better than predicting no change. Barriers for electrons failed the same check (1.6 eV off, no better than no change), and oxynitrides, the interface's own dipole and the other properties are unchecked.", "properties": {"barrier for holes": {"bar": "missed, with an error in a change of 0.63 eV, where 0.5 was allowed and predicting no change gives 1.03", "least_change_taken_as_resolved": "0.65 eV"}}, "failed": {"barrier for electrons": "an error in a change of 1.63 eV, against a bar of 0.50 and 1.60 for predicting no change"}}, "known_limit": "Against 12 measured cases on GaN and SiC, ten of this method's conduction edges were within about 0.8 eV, as often high as low. MgO's was about 3 eV too low, and that of an oxide of Al and Ti 1.5 eV too high. So a change in the barrier for electrons between insulators was no better than predicting none.", "caveats": ["By our own rule, a cell is partly crystallised if its cations' strongest Bragg peak is over half a perfect crystal's. Glassy ones have 0.15 to 0.4 of it, and some lie between.", "The hybrid's gaps of these glasses can miss those of real films by about 2 eV either way. Silica's is 9.9 eV against a measured 8.9 (Afanas'ev and Stesmans, 2000), and MgO's barriers on GaN are 2.3 eV for holes and 0.1 for electrons, against a measured 1.2 and 2.8 (Supardan and colleagues, 2019)."], "percent_of_stacks_with_a_gap": 80.0, "channel_gap_ev": 3.137, "values": {"electron_barrier_ev": 0.109, "hole_barrier_ev": 3.31, "insulator_gap_ev": 6.556, "density_g_cm3": 3.437, "optical_permittivity": 2.549}, "standard_errors_of_sampling": {"electron_barrier_ev": 0.205, "hole_barrier_ev": 0.235, "insulator_gap_ev": 0.228, "density_g_cm3": 0.077, "optical_permittivity": 0.037}, "partly_crystallised_but_counted_with_the_rest": {"stacks": "0 of 10", "cells_of_the_glass": "0 of 6"}, "definitions": "The barrier for holes is the channel's valence edge less the insulator's, and that for electrons is the insulator's conduction edge less the channel's. By our own rule, the glass's valence edge passes over one filled level for every 20 anions, which in oxides usually puts it 0.2 to 0.7 eV under the highest, and with nitrogen can put it further. Its conduction edge passes over up to as many empty levels that are spread over fewer than ten atoms.", "run_times": ["r²SCAN and HSE06 on the channel's crystal in our DFT code (8 atoms): 8 s on 16 vCPUs (Intel Xeon).", "melt, quench and vibrations of the glass with PET-MAD, 6 runs (116 atoms): 2,200 to 2,791 s each on 4 vCPUs (AMD EPYC).", "r²SCAN relaxation of the glass in our DFT code, 6 runs (116 atoms): 243 to 450 s each on 16 vCPUs (Intel Xeon).", "levels of the glass in our DFT code, once with HSE06 and twice with dielectric-dependent PBE0, 6 runs (116 atoms): 543 to 1,738 s each on 16 vCPUs (Intel Xeon).", "melt and quench of the insulator on the channel with PET-MAD, 10 runs (296 atoms): 843 to 3,537 s each on 16 vCPUs (AMD EPYC, Intel Xeon).", "r²SCAN relaxation of the stack in our DFT code, 10 runs (392 atoms): 202 to 500 s each on 16 vCPUs (Intel Xeon)."]}